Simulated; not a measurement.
{"formula": "FeCoGe4", "space_group": "I4/mcm", "property": "relaxed structure and formation energy", "method": {"name": "r²SCAN", "program": "dft", "known_error": "On magnetic metals in our tests, it missed measured formation enthalpies by 0.08 eV per atom and volumes by 2% on average. Its competing phases and elements may have used any of our builds. Put on one zero, their energies agreed within 0.13 meV per atom in nine of ten, but about one magnetic run in fifty ended in another state."}, "notes": ["A learned potential took the relaxation's first steps, and DFT finished it. No distortion of lower symmetry was looked for, except any that an order of spins or orbitals brings, so the crystal may be unstable against one.", "The hull is built from a list of measured and predicted phases of these elements, in the same method. Most of those were relaxed by a learned potential and then loosely by DFT, which in a few left the potential's cell as it was.", "In our tests the cohesive energies of 22 transition metals missed by 0.4 eV per atom on average, and a compound carries its elements' errors in proportion.", "The states at the Fermi level are averaged over about 0.1 eV.", "The formation energy is relative to ferromagnetic bcc Fe, ferromagnetic fcc Co (lower in r²SCAN than its usual form) and diamond Ge.", "Our list of phases has no other structure of this formula, so none was compared.", "r²SCAN puts the magnetic metals Cr, Fe and Co too low in energy beside many of their compounds, so one that has been made can seem unstable, most of all where that element is among its competing phases. In our tests, the formation energies of CoSb, Co₂P, Zr₂Co, HfCo₂, FeGe, FeSi and Cr₃Si lay about 0.1 to 0.2 eV per atom above measured ones, but those of Pt's alloys with Cr or Fe (CrPt₃, FePt, FePt₃ and Fe₃Pt) lay about as far below.", "r²SCAN can give a metal moments that are too large, or that the real one lacks, and can choose the wrong order."], "structure": {"cell": {"a": 5.775, "c": 10.34}, "sites": [["Fe", "4c", 0, 0, 0], ["Co", "4a", 0, 0, 0.25], ["Ge", "16l", 0.1566, 0.6566, 0.1324]], "relaxed_in": "r²SCAN", "before_relaxation": {"source": "a calculated one from the Alexandria database", "space_group": "I4/mcm", "cell": {"a": 5.737, "c": 10.388}, "sites": [["Fe", "4c", 0, 0, 0], ["Co", "4a", 0, 0, 0.25], ["Ge", "16l", 0.159, 0.659, 0.1284]]}}, "values": {"formation_energy_eV_per_atom": 0.124, "energy_above_hull_meV_per_atom": 201, "cohesive_energy_eV_per_atom": 4.03, "band_gap_eV": 0.0, "states_at_fermi_level_per_eV_per_atom": 0.37, "unenhanced_sommerfeld_coefficient_mJ_per_K2_per_mol_of_atoms": 0.87, "density_g_per_cm3": 7.81, "volume_Å3_per_atom": 14.37, "magnetic_order": "antiferromagnetic", "kind_of_order_is_decided_in_this_method": true, "net_moment_μB_per_formula_unit": 0.0, "dimensions_of_bonding": 3, "is_polar": false, "nearest_neighbours_Å": {"Co–Ge": 2.5, "Fe–Ge": 2.57}, "neighbours": {"Fe": "8 Ge at 2.57 Å and 2 Co at 2.58 Å", "Co": "8 Ge at 2.50 Å and 2 Fe at 2.58 Å", "Ge": "2 Co at 2.50 Å, 3 Ge (1 at 2.56, 1 at 2.74 and 1 at 2.87 Å) and 2 Fe at 2.57 Å"}, "lowest_mixture_of_other_formulas": [{"formula": "Ge", "share_of_atoms": 0.556}, {"formula": "Co2FeGe", "space_group": "Fm-3m", "share_of_atoms": 0.333, "formation_energy_eV_per_atom": -0.205, "structure_is_from": "the Materials Project"}, {"formula": "Fe3Ge", "space_group": "Pm-3m", "share_of_atoms": 0.111, "formation_energy_eV_per_atom": -0.075, "structure_is_from": "the Materials Project"}], "energy_above_that_mixture_meV_per_atom": 201}, "run_times": {"relaxation_and_ground_state": ["The learned potential PET-OMat, first guess at the structure, which DFT may not use (12 atoms): 10 s on 4 vCPUs (AMD EPYC).", "r²SCAN single point, 8 runs (12 atoms): from 9 s (200 k-points, light settings) to 22 s (6×6×6 k-mesh, spin-polarised, light settings) on 4 vCPUs (AMD EPYC), summing to 2.4 min.", "r²SCAN single point, 10 runs (spin-polarised): from 8 s (24 atoms, 100 k-points, light settings) to 32 s (24 atoms, 108 k-points, light settings) on 16 vCPUs (AMD EPYC), summing to 2.9 min.", "r²SCAN relaxation, 3 runs (spin-polarised): from 14 s (12 atoms, 245 k-points, 6 steps) to 21 s (24 atoms, 128 k-points, 5 steps) on 16 vCPUs (AMD EPYC), summing to 52 s.", "r²SCAN single point with band energies (12 atoms, 600 k-points, bands at 168 k-points, spin-polarised): 41 s on 16 vCPUs (AMD EPYC).", "Together these used 81 vCPU-minutes."]}}